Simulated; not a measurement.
{"material": "amorphous B₅₉La₂₃Ti₁₈ oxide", "family": "silicate glasses and oxynitrides", "design": {"base": "B", "second": "Ti", "second_percent": 18, "third": "La", "third_percent": 23, "fourth": null, "fourth_percent": 0, "nitrogen": 0}, "nominal_atomic_percent": {"B": 22.78, "La": 8.88, "O": 61.39, "Ti": 6.95}, "method": "The learned potential PET-MAD-S 1.6 cooled 6 melts of about 101 atoms (starting temperature 3100 to 3800 K) at 84 to 100 K/ps, with its pressure corrected to DFT's, to 45% of their starting temperature, and then to 300 K in a few ps. r²SCAN+rVV10 then relaxed each glass's atoms and volume at 0 K. Springs kept the hot anions from pairing. So fast a quench leaves more disorder than a real glass has, and the composition may really crystallise or unmix. VASP then calculated the cells in r²SCAN+rVV10 at one k-point, without spin. A cell counts as relaxed if no force is over 0.15 eV/Å. A learned potential proposes how the ions follow a strain or a field, and directions in which it slides are pinned. That can leave one cell's modulus a fifth too high. The moduli are Voigt's averages, an upper bound. Neighbours are counted within 1.32 times the cation's usual distance to its three nearest anions, and their means are over the cations. The mean bond length averages each kind of bond's median. The formation energy is from the elements' crystals and molecules, whose runs had their own cutoff and k-meshes, with no correction. The electrons' responses are plain r²SCAN's. The spectrum is of independent electrons on a finer mesh, with the empty bands raised by HSE06's shift. Tauc's line is fitted where α is 30,000 to 200,000 per cm, and no gap is given where it ends well below the cells' lowest transitions. The index is at 633 nm, from ε∞ in a finite field, with that spectrum's dispersion.", "check_against_measurements": {"summary": "Against measurements on dense films and bulk glasses of oxides and oxynitrides, this method's mean error, and its root-mean-square error in a change, were: density 1% low and 5% (45 cases); Young's modulus 18% low and 21% (29 cases); index 1% high and 3% (34 cases); dielectric constant κ 3% low and 37% (76 cases); Tauc gap 13% low and 23% (31 cases, and 1 with no value). Over amorphous materials of all sorts, they were 1% high and 2% for 50 bond lengths, and 1% high and 13% for 53 coordination numbers. No formation energy or thermal conductivity was compared.", "properties": {"density": {"bar": "met", "least_change_taken_as_resolved": "12%"}, "Young's modulus": {"bar": "missed, with an error in a change of 21% (23% among films), against a bar of 11% and 64% for predicting no change", "least_change_taken_as_resolved": "26%"}, "refractive index": {"bar": "missed, with an error in a change of 4.1% among films, against a bar of 3.5% and 19% for predicting no change", "least_change_taken_as_resolved": "7%"}, "dielectric constant κ": {"bar": "missed, with an error in a change of 37% (45% among films), against a bar of 15% and 90% for predicting no change", "least_change_taken_as_resolved": "57%"}, "Tauc gap": {"bar": "missed, with an error in a change of 23%, against a bar of 9% and 39% for predicting no change", "least_change_taken_as_resolved": "26%"}, "mean bond length": {"bar": "missed, with an error in a change of 2.7% among films, against a bar of 2% and 22% for predicting no change", "least_change_taken_as_resolved": "4%"}, "mean coordination number": {"bar": "missed, with an error in a change of 13% (15% among films), against a bar of 10% and 69% for predicting no change", "least_change_taken_as_resolved": "17%"}}}, "density_g_per_cm3": {"mean": 3.941, "standard_error": 0.043, "cells": 6}, "youngs_modulus_gpa": {"mean": 79.367, "standard_error": 6.025, "cells": 6}, "refractive_index": {"mean": 1.879, "standard_error": 0.006, "cells": 4}, "static_dielectric_constant": {"mean": 12.927, "standard_error": 0.602, "cells": 4}, "tauc_gap_ev": {"mean": 4.503, "standard_error": 0.07, "cells": 4}, "mean_coordination": {"mean": 4.739, "standard_error": 0.033, "cells": 6}, "mean_bond_length_angstrom": {"mean": 1.971, "standard_error": 0.004, "cells": 6}, "formation_energy_ev_per_atom": {"mean": -3.027, "standard_error": 0.005, "cells": 6}, "reuss_lower_bound_on_youngs_modulus_gpa": 66.843, "neighbours": {"B": {"O": {"number": 3.145, "median_distance_angstrom": 1.384}}, "La": {"O": {"number": 8.278, "median_distance_angstrom": 2.56}}, "O": {"B": {"number": 1.167, "median_distance_angstrom": 1.384}, "La": {"number": 1.202, "median_distance_angstrom": 2.56}, "Ti": {"number": 0.613, "median_distance_angstrom": 1.931}}, "Ti": {"O": {"number": 5.429, "median_distance_angstrom": 1.931}}}, "spectrum": {"note": "Near and below the gap it includes the defect states that so fast a quench leaves.", "photon_energy_ev": [3.5, 4.0, 4.5, 5.0, 5.5, 6.0, 6.5, 7.0, 7.5], "epsilon_2": [0.0, 0.0, 0.01, 0.25, 0.931, 1.616, 1.979, 2.148, 2.498]}, "notes_on_the_results": {"remarks": ["HSE06's highest filled and lowest empty levels at Γ, which may be a defect's, lie 4.43, 4.57, 4.20, 4.48 eV apart in the cells. It puts the six levels on each side of the gap 1.30 eV further apart, on average, than r²SCAN does.", "Tauc's line is fitted to the cells' mean r²SCAN spectrum of independent electrons, raised by that much, where α is 30,000 to 200,000 cm⁻¹. α first reaches 10,000 cm⁻¹ at 4.80 eV and 100,000 cm⁻¹ at 5.45 eV.", "The cells' own indices are 1.877, 1.864, 1.885, 1.892, and those cells' mean density is 3.990 g/cm³."]}, "run_times": ["melt and quench on the learned potential PET-MAD-S 1.6 (with VASP's single points, to correct its pressure), 6 runs (101 atoms): 6,367 to 11,726 s each on 4 vCPUs (AMD EPYC).", "r²SCAN+rVV10 relaxation in VASP, 6 runs (101 atoms): 292 to 1,205 s each on 16 vCPUs (AMD EPYC, Intel Xeon).", "r²SCAN response to a field in VASP, 4 runs (101 atoms): 1,149 to 3,119 s each on 16 vCPUs (AMD EPYC, Intel Xeon).", "r²SCAN+rVV10 force constants in VASP, 4 runs (101 atoms): 716 to 1,346 s each on 16 vCPUs (AMD EPYC, Intel Xeon).", "r²SCAN+rVV10 elastic constants in VASP, 6 runs (101 atoms): 1,194 to 2,517 s each on 16 vCPUs (AMD EPYC, Intel Xeon).", "HSE06 levels in VASP, 4 runs (101 atoms): 161 to 264 s each on 16 vCPUs (AMD EPYC, Intel Xeon).", "r²SCAN optical spectrum in VASP, 4 runs (101 atoms): 643 to 777 s each on 16 vCPUs (AMD EPYC, Intel Xeon)."]}